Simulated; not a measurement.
{"fragment": "AlH(EtCp)", "formula": "AlC7H10", "abbreviations": {"EtCp": "ethylcyclopentadienyl, C7H9"}, "face": "Ni₂Al₃(10-11)", "about": "Part of a network of reactions for the thermal atomic layer deposition of Ni2Al3 on itself. The slab was cut from the crystal at rev-vdW-DF2's lattice (a = 4.023, c = 4.895 Å), and is 8.5 Å thick, with its lowest 56% of atoms held and Al outermost. In rev-vdW-DF2 it had the lowest surface energy of 27 endings of 9 low-index faces that aren't polar, each in its smallest cell, at chemical potentials midway between those of the film's equilibria with its two neighbouring solids. In rev-vdW-DF2's tests of this slab with Cl, CO and an adatom, a finer k-mesh than the energies' moved an energy of adsorption by up to 0.01 eV (0.9%), a wider cell (where the site was the same) by 0.01 eV (0.9%), and more held layers by 0.04 eV (2.9%), where the percentages are of those energies' mean size.", "method": "Plane-wave PAW DFT. rev-vdW-DF2 made the structures and vibrations, from starts that learned potentials proposed, and r²SCAN+rVV10, optB88-vdW and RPBE are single points on those structures. optB88-vdW is close kin to rev-vdW-DF2, so their agreement shows little, and RPBE has no dispersion, so it binds large fragments too weakly. A star marks what is adsorbed. Each fragment is alone in its cell on a clean face, where a film that grows is crowded and rough. Energies are electronic, with no zero-point energy unless they say so. The slab is Al60Ni30, with its lowest 50 atoms held, in a cell of 1.21 nm² by 27.5 Å, with a dipole correction. Its k-mesh is 2×2 shifted for structures and 3×3 for energies, which are extrapolated from a Gaussian smearing of 0.2 eV. Each energy had a search for lower electronic states. rev-vdW-DF2's also tested for a magnet, and the other methods have spin only where it found one. Free molecules and solids were relaxed in rev-vdW-DF2 too, in cells and meshes of their own, and each method has one cutoff for them and the slab. Atoms count as bonded within 1.22 times the sum of their covalent radii plus 0.1 Å, and hollows of different stacking aren't told apart. Wavenumbers are with the slab held still, so by the reduced mass the stretch of a bond to one of its atoms is too low, by up to about half where that atom is much the lighter.", "search": "The learned potential PET-MAD relaxed 112 starts, which were made by docking it at random sites. It then tried 96 changes to the lowest. Another learned potential relaxed 144 more starts. DFT relaxed 5 of the proposed structures.", "known_errors": ["Against 9 binding energies of H, O and small molecules on Ru, Rh and Ir, derived from measurements, the mean absolute error was 0.33 eV (29% of the mean size) in rev-vdW-DF2, 0.49 (43%) in r²SCAN+rVV10, 0.33 (29%) in optB88-vdW and 0.29 (25%) in RPBE. In rev-vdW-DF2, all of them were too strong. RPBE's error is mostly that of NH₃ and two alkanes, which it binds too weakly or not at all. In rev-vdW-DF2, 7 differences between them of over 0.2 eV (0.61 on average) were 25% off, and 100% had the right sign. So rev-vdW-DF2 missed our pass mark (0.2 eV and 25%, with differences under 50% off and 85% right in sign). Trends between faces are barely tested. No measured case had a halogen, a precursor or a large ligand, or was on Mo or a compound.", "In all 26 whole reactions that were checked against tabulated enthalpies (of metal halides, carbonyls and RuO₄), all four methods put the way from the gaseous precursor to the film too far uphill, by a mean 1.6 to 1.9 eV a molecule (47% to 57% of the mean size). Their spread doesn't show this error, and how it's shared among the steps is unknown.", "A random 75 early fragments were searched again, about three times as hard and from another seed. In rev-vdW-DF2 that found a state over 0.1 eV lower (3% of a mean formation energy) in 6 of them, by at most 0.8 eV. The larger ones among them had had about 50 to 65 starts on PET-MAD, where later ones have 112."], "first_starts_that_became_something_else_on_PET-MAD": {"Al(EtCp)* + H*": 1, "Al(EtCpH)*": 1}, "formation_energy_eV": {"reaction": "Al(solid) + 7 CH4(g) → AlH(EtCp)* + 9 H2(g)", "rev-vdW-DF2": 5.77, "r²SCAN+rVV10": 6.66, "optB88-vdW": 5.57, "RPBE": 7.41, "range": "1.84 eV, 29% of their mean size (1.09 eV without RPBE)", "signs": "agree"}, "in_rev-vdW-DF2": {"bonded": "Al to 2 Al; H to 1 Al", "bonds_to_the_slab_Å": {"Al1–Al(s)": [2.54, 3.04], "H18–Al(s)": [1.71]}, "own_bonds_Å": {"C2–C6": 1.53, "Al1–C9": 2.23, "C6–C9": 1.5, "Al1–C10": 2.25, "C9–C10": 1.43, "Al1–C12": 2.35, "C10–C12": 1.43, "Al1–C14": 2.33, "C12–C14": 1.41, "Al1–C16": 2.23, "C9–C16": 1.43, "C14–C16": 1.43, "Al1–H18": 1.85}, "bader_charge_e": -0.64, "bader_charges_e": {"Al1": 0.99, "C2": 0.03, "C6": 0.06, "C9": -0.2, "C10": -0.28, "C12": -0.17, "C14": -0.18, "C16": -0.27}, "work_function_eV": {"clean": 3.87, "with_it": 3.43}, "largest_move_of_a_slab_atom_Å": 0.24, "wavenumbers_cm-1": "25 30 35 70 87 110 119 195 217 227 242 302 412 446 508 584 597 619 761 780 781 836 843 875 906 957 975 1016 1034 1046 1064 1071 1191 1214 1253 1298 1343 1362 1383 1389 1424 1436 1446 1452 1469 2908 2933 2940 3002 3015 3116 3128 3136 3148", "poses_and_their_eV_above_it_on_the_structures_mesh": [["Al to 2 Al; H to 1 Al", 0.0], ["Al to 4 Al; H to 1 Al", 0.0]], "structure_Å": "Al1 0.00 0.00 2.37; C2 1.26 -3.14 4.35; H3 1.64 -2.81 5.33; H4 1.36 -4.24 4.31; H5 1.91 -2.72 3.57; C6 -0.20 -2.74 4.14; H7 -0.56 -3.16 3.19; H8 -0.83 -3.20 4.93; C9 -0.45 -1.26 4.15; C10 -1.66 -0.61 3.75; H11 -2.55 -1.12 3.38; C12 -1.52 0.80 3.97; H13 -2.26 1.55 3.72; C14 -0.22 1.04 4.45; H15 0.22 2.01 4.64; C16 0.46 -0.22 4.54; H17 1.48 -0.37 4.88; H18 0.86 -1.53 1.79; Al(s) 0.82 -1.89 0.13; Al(s) 0.22 1.14 0.10"}, "run_times": ["a search for a fragment's poses with the learned potential PET-MAD (108 atoms): 844 s on 16 vCPUs (AMD EPYC).", "relaxations with a learned potential, and not DFT (108 atoms): 20 s on one shared H100.", "rev-vdW-DF2 relaxation of a slab, 6 runs (90 to 108 atoms): 31 to 1,187 s each on 16 vCPUs (AMD EPYC, Intel Xeon).", "rev-vdW-DF2 single point on a slab, with a search for lower electronic states, 4 runs (90 to 108 atoms): 22 to 599 s each on 16 vCPUs (AMD EPYC, Intel Xeon).", "r²SCAN+rVV10 single point on a slab, with a search for lower electronic states, 2 runs (90 to 108 atoms): 209 to 384 s each on 16 vCPUs (Intel Xeon).", "optB88-vdW single point on a slab, with a search for lower electronic states, 2 runs (90 to 108 atoms): 73 to 123 s each on 16 vCPUs (Intel Xeon).", "RPBE single point on a slab, with a search for lower electronic states, 2 runs (90 to 108 atoms): 84 to 205 s each on 16 vCPUs (Intel Xeon).", "rev-vdW-DF2 force constants of an adsorbate by finite differences in the DFT code, 3 runs (108 atoms): 799 to 2,052 s each on 16 vCPUs (Intel Xeon)."]}